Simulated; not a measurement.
{"step": "Co(CO)3(NO)* → Co(CO)2(NO)* + CO*", "covered_by": "Cl*, 9 in the cell, or 8.1 a nm²", "face": "CoSi₂(111)", "about": "Part of a network of reactions for the thermal atomic layer deposition of CoSi2 on itself. The slab was cut from the crystal at rev-vdW-DF2's lattice (a = 5.349 Å), and is 10.7 Å thick, with its lowest 50% of atoms held and Si outermost. In rev-vdW-DF2 it had the lowest surface energy of 18 endings of 9 low-index faces that aren't polar, each in its smallest cell, at chemical potentials midway between those of the film's equilibria with its two neighbouring solids. In rev-vdW-DF2's tests of this slab with Cl, CO and an adatom, a finer k-mesh than the energies' moved an energy of adsorption by up to 0.02 eV (1.6%), a wider cell (where the site was the same) by 0.01 eV (1.2%), and more held layers by 0.09 eV (7.5%), where the percentages are of those energies' mean size.", "method": "Plane-wave PAW DFT in our DFT code. rev-vdW-DF2 made the structures and vibrations, from starts that learned potentials proposed, and r²SCAN+rVV10, optB88-vdW and RPBE are single points on those structures. optB88-vdW is close kin to rev-vdW-DF2, so their agreement shows little. RPBE has no dispersion, so it binds large fragments too weakly, to the slab and to each other. A star marks what is adsorbed. Energies are electronic, with no zero-point energy unless they say so. PET-MAD ran with D3 dispersion. The slab is Co36Si72, with its lowest 54 atoms held, in a cell of 1.12 nm² by 32.5 Å, with a dipole correction. Its k-mesh is 2×2 shifted for structures and 3×3 shifted for energies, which are extrapolated from a Gaussian smearing of 0.2 eV. Each energy had a search for lower electronic states. rev-vdW-DF2's also tested for a magnet, and the other methods have spin only where it found one. In a bond or a structure the slab's atoms are marked (s) and the layer's (l), and z is from the slab's highest atom under the layer alone. Atoms count as bonded within 1.22 times the sum of their covalent radii plus 0.1 Å, and hollows of different stacking aren't told apart. Wavenumbers are with the slab held still, so by the reduced mass the stretch of a bond to one of its atoms is too low, by up to about half where that atom is much the lighter. The layer is held still too, so the stretch of a heavy atom's bond to one of its light atoms can be several times too low. The layer's copies are spectators, and whatever the equation names is added to them. Every structure has that same count, which stay whole on the slab but are arranged anew, and its energy is taken against the layer alone, as its own search arranged it, which needn't be the lowest way. What is added can squeeze the spectators into the rest of a small cell, which can cost more than on a wide face at this coverage. Only a metal atom that is added, bare or in a complex, may bond to spectators, and not if one of its ligands is their like. Any other bond to one counts as another species, and so as another step. Whether such a layer would form, or last at a process's temperature, isn't tested here. Each reactant and product is at its lowest found, in a cell of its own with the whole layer. But Co(CO)3(NO)* was sought by landing the free molecule, so a lower form may lie behind a barrier. A path may pass through such a form, and the values still count from the given one.", "the_layer_alone_in_rev-vdW-DF2": {"copies_by_their_bonds": {"Cl to 1 Si": 9}, "it_rebuilds_the_face": "It moves atoms of the slab by up to about 0.9 Å."}, "search": "The learned potential PET-MAD began 18 scans and 40 guesses with the bonds half made, tried tops in 64 further arrangements of the spectators, and refined the lowest. DFT tried 2 of its lowest paths, and a lower one may exist. Moves between sites, of the spectators too, are taken to be faster than the step.", "known_errors": ["Against 15 barriers of small molecules on Ru, Rh, Ir and NiAl, derived from measurements (three are those of functionals that match molecular beams, one of them RPBE), the mean absolute error was 0.41 eV (46% of the mean size) in rev-vdW-DF2, 0.50 (55%) in r²SCAN+rVV10, 0.35 (39%) in optB88-vdW and 0.16 (18%) in RPBE. On average rev-vdW-DF2 put the 7 from the gas 0.56 eV (77%) too low, the 5 splittings on the surface 0.29 eV (31%) too low and the 3 recombinations 0.28 eV (22%) too high. In rev-vdW-DF2, 29 differences between them of over 0.2 eV (0.87 on average) were 58% off, and 86% had the right sign. So rev-vdW-DF2 missed our pass mark (0.2 eV and 25%, with differences under 50% off and 85% right in sign). RPBE met it. Trends between faces are barely tested. No measured case had a halogen, a precursor or a large ligand, or was on Mo or a silicide.", "In all 26 whole reactions that were checked against tabulated enthalpies (of metal halides, carbonyls and RuO₄), all four methods put the way from the gaseous precursor to the film too far uphill, by a mean 1.6 to 1.9 eV a molecule (47% to 57% of the mean size). Their spread doesn't show this error, and how it's shared among the steps is unknown.", "That check is of clean faces. Among spectators only two values were checked, water's binding among O on Ru and CO's barrier to burning among O on Rh (with 0.44 of a layer, against the measured 0.5), and the mean absolute error was 0.18 eV (20% of the mean size) in rev-vdW-DF2, 0.33 (37%) in r²SCAN+rVV10, 0.18 (21%) in optB88-vdW and 0.27 (30%) in RPBE. These are too few for a pass.", "A lower arrangement may exist. A fragment that is no step's reactant has seldom had such a start.", "Of 161 random states and tops on covered faces, a search twice as long from another seed found one lower by over 0.1 eV for 29 (18%), by 1.12 eV at most, and only a higher one for 25. It found one for 1 of the 2 that had none.", "In 14 random cases with no spin in the narrower cells, VASP's r²SCAN+rVV10 gave the saddles' heights over their two ends within 0.008 eV of this program's on average (1.0% of their mean size), and 0.04 eV at worst."], "outcome": "The top is a saddle that was converged on DFT's forces, with a negative curvature along its mode. DFT relaxations from its two sides gave the structures before and after it. Those could stop at 0.05 eV/Å, so either may be a shelf and no true minimum.", "top_above_the_reactants_eV": {"covered": {"rev-vdW-DF2": 1.61, "r²SCAN+rVV10": 1.7, "optB88-vdW": 1.52, "RPBE": 1.7, "range": "0.18 eV, 11% of their mean size (0.18 eV without RPBE)"}, "clean": {"rev-vdW-DF2": 0.59, "r²SCAN+rVV10": 0.56, "optB88-vdW": 0.63, "RPBE": 0.92}}, "top_above_the_free_molecule_eV": {"covered": {"rev-vdW-DF2": 1.32, "r²SCAN+rVV10": 1.35, "optB88-vdW": 1.09, "RPBE": 1.82, "range": "0.73 eV, 52% of their mean size (0.26 eV without RPBE)", "signs": "agree"}, "clean": {"rev-vdW-DF2": 0.2, "r²SCAN+rVV10": 0.09, "optB88-vdW": 0.11, "RPBE": 1.13}}, "rise_of_the_top_from_the_clean_face_eV": {"rev-vdW-DF2": 1.12, "r²SCAN+rVV10": 1.26, "optB88-vdW": 0.98, "RPBE": 0.69, "range": "0.57 eV, 56% of their mean size (0.28 eV without RPBE)", "signs": "agree"}, "rates": {"about": "By transition-state theory, at kT/h over the highest in free energy of the top and the two sides, with no tunnelling, diffusion or count of equivalent paths. Where two fragments meet, a constant is per site, and is to be multiplied by both coverages. The adsorbate's atoms vibrate harmonically on a rigid slab, with imaginary modes and those under 50 cm⁻¹ raised to that, which understates the entropy of what is loosely bound. They leave out the layer's own vibrations and the entropy of its arrangements. The products apart have no energy here, so no rise to them is counted.", "°C": [200, 300, 400], "forward": {"rev-vdW-DF2_zero_point_change_to_the_top_eV": -0.09, "rev-vdW-DF2_prefactor_over_the_top_at_300_°C_per_s": "8.7e+13", "log10_rate_constant_per_s": {"rev-vdW-DF2": [-2.4, 0.6, 2.6], "r²SCAN+rVV10": [-3.4, -0.3, 1.9], "optB88-vdW": [-1.5, 1.3, 3.3], "RPBE": [-3.3, -0.2, 2.0], "range": [1.9, 1.6, 1.4], "range_without_RPBE": [1.9, 1.6, 1.4]}}, "from_the_gas": {"about": "Of an ideal gas that is trapped at every collision, and then either leaves or takes this step, on 15 sites a nm². It assumes a free way to where the path begins, which may be a ready hole in the layer, so the real chance may be orders of magnitude lower.", "collisions_per_site_and_s_at_10_Pa": [6100.0, 5600.0, 5100.0], "log10_chance_per_collision_if_the_way_in_is_free": {"rev-vdW-DF2": [-16.6, -14.0, -12.1], "r²SCAN+rVV10": [-17.0, -14.3, -12.4], "optB88-vdW": [-14.2, -12.0, -10.4], "RPBE": [-22.0, -18.5, -15.9], "range": [7.8, 6.5, 5.5], "range_without_RPBE": [2.8, 2.3, 2.0]}}}, "in_rev-vdW-DF2": {"apart": {"Co(CO)3(NO)*": "it lies clear of the slab"}, "along_the_path": {"before": {"eV_against_the_top_on_the_structures_mesh": -1.57, "parting_Co1–C2_Å": 1.8, "bonded": "it lies clear of the slab"}, "top": {"eV_against_the_top_on_the_structures_mesh": 0.0, "parting_Co1–C2_Å": 3.03, "bonded": "it lies clear of the slab"}, "after": {"eV_against_the_top_on_the_structures_mesh": -0.26, "parting_Co1–C2_Å": 4.42, "bonded": "it lies clear of the slab; Co to a spectator's Cl"}}, "at_the_top": {"bonds_to_the_slab_Å": "none, and the nearest contact is 4.81 Å", "own_bonds_Å": {"C2–O3": 1.14, "Co1–C4": 1.79, "C4–O5": 1.15, "Co1–C6": 1.78, "C6–O7": 1.15, "Co1–N8": 1.65, "N8–O9": 1.17}, "bader_charge_e": 0.14, "bader_charges_e": {"Co1": 0.76, "C2": 1.12, "O3": -1.13, "C4": 0.92, "O5": -1.1, "C6": 0.92, "O7": -1.1, "N8": 0.12, "O9": -0.37}, "work_function_eV": {"the_layer_alone": 5.96, "with_it": 6.0}, "wavenumbers_cm-1": "78i 17 21 27 30 36 44 55 63 71 76 82 104 185 293 322 331 466 487 499 519 536 652 1774 1987 2027 2102", "to_the_nearest_spectators_Å": ["Co1–Cl(l) 2.78", "N8–Cl(l) 3.28", "C2–Cl(l) 3.28"], "structure_Å": "Co1 0.00 0.00 4.75; C2 2.52 1.68 4.56; O3 3.33 2.10 5.23; C4 1.25 -1.17 5.24; O5 1.96 -1.98 5.67; C6 -0.03 1.24 6.03; O7 -0.13 1.91 6.96; N8 -1.50 -0.66 4.56; O9 -2.47 -1.20 4.91; Cl(l) 0.52 0.59 2.09; Cl(l) -1.40 -2.76 2.05; Cl(l) 4.28 0.52 2.05"}}, "notes": ["On the clean face, the saddle's mode hardly changes the reacting Co–C distance, so it's mainly another motion, such as a turn, a slide or an approach to the slab.", "In RPBE the reactant lies above the free molecule at this structure, so barriers and rates from that state mean little there."], "notes_on_the_results": {"doubts": ["Co(CO)3(NO)*, with the layer, moves an atom of the slab by about 0.93 Å, so it doesn't simply lie on the face as that was cut.", "The top, with the layer, moves an atom of the slab by about 0.93 Å, so it doesn't simply lie on the face as that was cut."]}, "run_times": ["a search for a fragment's layers with the learned potential PET-MAD (126 atoms): 2,509 s on 16 vCPUs (AMD EPYC).", "anneals by molecular dynamics, and relaxations with a learned potential, and not DFT (117 atoms): 111 s on one shared H100.", "relaxations with a learned potential, and not DFT (117 atoms): 1 s on one shared H100.", "rev-vdW-DF2 relaxation of a slab in our DFT code, 2 runs (117 atoms): 76 to 165 s each on 16 vCPUs (AMD EPYC).", "rev-vdW-DF2 single point on a slab in our DFT code, with a search for lower electronic states, 4 runs (117 to 126 atoms): 26 to 1,146 s each on 16 vCPUs (AMD EPYC, Intel Xeon).", "a search for a fragment's poses with the learned potential PET-MAD (117 atoms): 1,436 s on 16 vCPUs (AMD EPYC).", "a search for a step's saddles with the learned potential PET-MAD, 2 runs (117 to 126 atoms): 4,466 to 6,782 s each on 16 vCPUs (AMD EPYC, Intel Xeon).", "a search for a fragment's poses among spectators with the learned potential PET-MAD (126 atoms): 828 s on 16 vCPUs (Intel Xeon).", "rev-vdW-DF2 search for a saddle and its ends in our DFT code, with the learned potential PET-MAD choosing the steps (126 atoms): 2,785 s on 16 vCPUs (Intel Xeon).", "r²SCAN+rVV10 single point on a slab in our DFT code, with a search for lower electronic states, 2 runs (117 to 126 atoms): 589 to 648 s each on 16 vCPUs (Intel Xeon).", "optB88-vdW single point on a slab in our DFT code, with a search for lower electronic states, 2 runs (117 to 126 atoms): 54 to 117 s each on 16 vCPUs (AMD EPYC, Intel Xeon).", "RPBE single point on a slab in our DFT code, with a search for lower electronic states, 2 runs (117 to 126 atoms): 59 to 282 s each on 16 vCPUs (AMD EPYC).", "rev-vdW-DF2 force constants of an adsorbate by finite differences in our DFT code, 2 runs (126 atoms): 1,031 to 1,101 s each on 16 vCPUs (Intel Xeon)."]}